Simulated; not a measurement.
{"formula": "Ni9Ga2Sn", "space_group": "P4/mmm", "property": "electric field gradients and quadrupole couplings", "method": {"name": "r²SCAN", "program": "dft", "known_error": "In our tests on 74 crystals, none a known magnet or with a U, 83 quadrupole couplings lay typically 10% from the measured ones, but small ones can be far off, and in four salts with nearly degenerate d orbitals Fe's Mössbauer splittings were mostly 1.6 to 3 times too large."}, "notes": ["Spin–orbit coupling is left out, which can move the gradients at and beside Sn. In our tests it moved some heavy elements' by next to nothing, and Bi's in Bi₂Se₃ by over half.", "The gradients are those of the magnetic state, whose order, uneven filling of the orbitals or slight distortion can give a site a gradient or an asymmetry that the structure's symmetry forbids."], "caution": "Some of these results are doubtful; see the notes after them.", "values": {"sites": null}, "structure": {"cell": {"a": 3.605, "c": 10.695}, "sites": [["Ni", "1a", 0, 0, 0], ["Ni", "2e", 0, 0.5, 0.5], ["Ni", "2g", 0, 0, 0.3382], ["Ni", "4i", 0, 0.5, 0.1778], ["Ga", "2h", 0.5, 0.5, 0.3387], ["Sn", "1c", 0.5, 0.5, 0]], "relaxed_in": "r²SCAN", "starting_structure": "a calculated one from the Alexandria database"}, "ground_state": {"method": "r²SCAN", "program": "dft", "energy_above_hull_meV_per_atom": 9, "magnetic_order": "ferromagnetic", "kind_of_order_is_decided_in_this_method": false}, "notes_on_the_results": {"notes": ["The gradients are for atoms at rest. Vzz is the tensor's principal value of largest size, in 10²¹ V/m², and η its asymmetry. C_Q is the size of eQVzz/h, for ⁶⁹Ga, which has spin 3/2 and Q = +171 mb (Stone, IAEA, INDC(NDS)-0833, 2021). A site's number counts its element's sites in the structure's order. None is given as a value, since a gradient at Ga didn't settle.", "The gradient at Ga didn't settle, since its Vzz of about +0.08 changes by 0.06 on a coarser mesh of k-points.", "Vzz at other sites: Ni1 −3.83, Ni2 −1.76, Ni3 −1.27, Ni4 −2.70, Sn +2.07.", "At another element's site that isn't called unsure, a coarser mesh of k-points may change the gradient by up to a quarter, or by 0.04 × 10²¹ V/m² where it is small.", "The remaining notes are on the crystal's structure and ground state.", "The magnetic order is undecided, since the lowest states are too close to rank with confidence. DFT often gives a metal weak moments that the real one lacks, so this one's may not be real."]}, "run_times": {"this_property": ["r²SCAN single point with electric field gradients, 2 runs (12 atoms, spin-polarised): 34 s (600 k-points) and 96 s (1,296 k-points) on 16 vCPUs (AMD EPYC)."]}}